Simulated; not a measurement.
{"formula": "LaRh", "space_group": "Cmcm", "property": "orbital make-up of the electronic states", "method": {"name": "r²SCAN, with Löwdin's projections of the states", "program": "our DFT code", "known_error": "In our tests on 61 crystals, our DFT code and VASP agreed within 0.05 eV on a centre and 1 point on a share nine times in ten, but another choice of orbitals often changes a share by 10 to 60% of itself, and typically moves a centre by 0.1 eV, or by 0.3 for an early metal's d and 0.7 for a metal's p."}, "notes": ["Our DFT code projects the states on free atoms' orbitals, made orthogonal by Löwdin's method, and our own script averages over energy, so counts and shares are approximate.", "A shell's centre is the mean energy of the middle 80% of its filled states, over all its element's atoms, and its marks are the means around their 10% and 90% points. Its count includes its share of the bonds, so a formally empty shell has one too.", "Energies are from the Fermi level, and states are counted down to −12 eV, or −17 for La 5d. A shell may have gaps between its marks, so its centre is a mean and needn't be a level. Weight in a distant band can pull a mark far out, and the centre too.", "Densities of states are of both spins, and are converged to about 5%, except beside narrow peaks and in dips. Those at the Fermi level are averaged over about 0.1 eV, so beside a steep edge they take in its tail.", "The rest of the states lies in shells that aren't named, such as most elements' outer s, or in no orbital, as between the atoms. Most metals' empty p shells aren't projected on, so their neighbours' counts and shares take in part of that weight.", "The d shell of La is wide enough to take in part of the neighbours' states, so its weight in the filled states and at the Fermi level can be too high.", "The f shell of La is empty in the free atom, so its count is mixed in from other states, and its weight in the filled states and at the Fermi level depends much on the projection."], "structure": {"cell": {"a": 3.972, "b": 11.518, "c": 4.13}, "sites": [["La", "4c", 0, 0.1383, 0.25], ["Rh", "4c", 0, 0.4118, 0.25]], "relaxed_in": "r²SCAN", "starting_structure": "a calculated one from the Materials Project"}, "values": {"filled_shells": {"La 5d": {"electrons_per_atom": 2.1, "centre_eV": -2.07, "lower_mark_eV": -3.6, "upper_mark_eV": -0.5}, "La 4f": {"electrons_per_atom": 0.2, "centre_eV": -1.65, "lower_mark_eV": -2.9, "upper_mark_eV": -0.5}, "Rh 4d": {"electrons_per_atom": 8.4, "centre_eV": -2.06, "lower_mark_eV": -3.1, "upper_mark_eV": -1.0}}, "states_at_the_fermi_level_per_eV_per_atom": 0.34, "mean_states_per_eV_per_atom_in_ranges_from_the_fermi_level": {"−1.5 to 0 eV": 1.26, "−0.3 to 0 eV": 0.53, "0 to 0.3 eV": 0.29, "0 to 1.5 eV": 0.61}, "shares_at_the_fermi_level_percent": {"La 5d": 46, "Rh 4d": 23, "La 4f": 5, "the rest": 26}, "states_at_the_fermi_level_per_eV_per_atom_of_its_element": {"La 5d": 0.31, "La 4f": 0.031, "Rh 4d": 0.16}}, "ground_state": {"method": "r²SCAN", "program": "our DFT code", "energy_above_hull_meV_per_atom": 43, "magnetic_order": "none"}, "notes_on_the_results": {"notes": ["Within 1.5 eV of the Fermi level the density of states, per eV and atom and averaged over about 0.1 eV, is highest (2.51) at −1.30 eV. Within 1.5 eV of the Fermi level it is lowest (0.28) at +0.10 eV.", "The remaining notes are on the crystal's structure and ground state.", "The crystal lies 43 meV per atom above another structure of this formula, one from Alexandria in space group P6_3/mmc."]}, "run_times": {"this_property": ["Our DFT code, r²SCAN single point with density of states (4 atoms, 900 k-points, 5,184-point k-mesh for the density of states): 10 s on 16 vCPUs (AMD EPYC)."]}}